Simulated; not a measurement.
{"formula": "CaNb2O4", "space_group": "Pbcm", "property": "a calculation that gave no result", "of": {"calculation": "a search for hops in a learned potential", "settings": {"ion": "O", "by": "interstitial"}}, "method": {"name": "a search for hops in a learned potential, for the crystal as relaxed in r²SCAN", "program": "UPET 0.3.1, and the DFT code"}, "notes": ["The remaining notes are on the crystal's structure and ground state.", "The gap in r²SCAN is typically 20 to 30% too narrow, by our tests."], "caution": "Some of these results are doubtful; see the notes after them.", "structure": {"cell": {"a": 5.058, "b": 11.898, "c": 5.844}, "sites": [["Ca", "4d", 0.1915, 0.0037, 0.25], ["Nb", "4c", 0.3439, 0.25, 0], ["Nb", "4d", 0.1597, 0.7464, 0.25], ["O", "4d", 0.4861, 0.8565, 0.25], ["O", "4d", 0.4941, 0.6402, 0.25], ["O", "8e", 0.0074, 0.1379, 0.5043]], "relaxed_in": "r²SCAN", "starting_structure": "a measured one from the Crystallography Open Database"}, "ground_state": {"method": "r²SCAN", "program": "dft", "energy_above_hull_meV_per_atom": 0, "magnetic_order": "none"}, "notes_on_the_results": {"notes": ["No barrier is given for interstitial O, since the search in the learned potential failed to reach the saddle of a hop that may decide the barrier, and a second search, in PET-OMat, gave no sound path either. So DFT had no sound path to calculate. The search ran in the learned potential PET-MAD, in a supercell of 56 atoms that repeats every 7.7 Å, with the crystal's lattice held. The interstitial and its saddles were then relaxed again in a cell of 224 atoms (15.5 Å), whose energies are given. The potential has no notion of charge. The interstitial is at (0.25, 0.00, 0.63), with 4 Ca at 2.26 Å and 2 Nb at 2.99 to 3.17 Å (2 atoms of Ca have moved up to 1.6 Å). Energies are counted from the interstitial's lowest form. The lowest hops are one in which 2 atoms move together, by 3.00 and 2.99 Å, with its saddle at 0.96 eV (2.82 in the smaller cell); one of 3.88 Å along ⟨101⟩, at 1.40 eV; one of 2.97 Å along ⟨201⟩, at 1.40 eV; one in which 2 atoms move together, by 4.16 and 3.00 Å, at 2.27 eV; one in which 2 atoms move together, by 3.09 and 2.16 Å, at 2.27 eV in the smaller cell. A saddle that is given only for the smaller cell couldn't be followed into the larger. Of 36 candidate hops, 12 were followed to a saddle, and 1 of those proved to be several hops in a row. As the potential relaxes them, without DFT, the hops that it followed to a saddle cross the crystal in the ac plane at 1.40 eV, which fails a check and may be far off. That figure doesn't count as a value. Halfway along, and roughly relaxed by the potential in the smaller cell, one hop whose saddle wasn't reached lies at 0.33 eV. The search broke down there, so that is no result. Its band had its highest image at 7.63 eV when given up, which is no result either. The search was then repeated with PET-OMat as the potential. As the potential relaxes them, without DFT, the hops that it followed to a saddle cross the crystal along c at 0.78 eV, which is at best an upper limit. That figure doesn't count as a value. As the potential relaxes it, a form of the interstitial has equivalent places 0.7 Å apart, which the search counts as one. No saddle was sought for the step between them, so if the path needs that step, the barrier may be higher. Halfway along, and roughly relaxed by the potential in the smaller cell, 2 hops whose saddles weren't reached lie at 0.15 eV (though its saddle is probably over 0.22) and 3.77 eV. The search broke down there, so that is no result. Their bands had their highest images at 26.77 eV and 19.35 eV when given up, which is no result either. Every barrier, place, length and energy here, but the perfect crystal's, comes from structures that the learned potential relaxed and DFT didn't. Fixed settings of the search for hops, unless a run says otherwise: BFGS relaxes the defect's forms to 0.015 eV/Å or for 150 steps, whichever comes first. A band starts with 5 to 9 images between its ends, and has springs of 1 eV/Å² and the improved tangent. FIRE moves it to 0.3 eV/Å or for 25 steps, and then, with its top image climbing and looser limits for the others, to 0.04 eV/Å or for 80 steps. A band that passes a resting place is split there. A top image that hasn't settled is then moved on its own, by BFGS. A hop is given up if its ends relax to other places, if over 0.12 eV/Å is left on its top image, or if an atom jumps over 2.2 Å between images. In a larger cell BFGS relaxes each form and saddle to 0.01 eV/Å or for 110 steps, with a saddle kept from moving along its band. Any band still running 120 minutes into the search is stopped, and so is any relaxation at 180 minutes. Within one search, any second potential only recalculates the energies, with no atom moved, and its figures aren't given here.", "In hindsight, the atoms don't move in step in the hop whose moves are 3.00 and 2.99 Å, though they're said to move together. At the top of its path, at least one of them has under a third of the fastest one's pace, for the length of its move."]}, "run_times": {"this_calculation": ["The learned potential PET-MAD, relaxations and nudged elastic bands for an interstitial's hops (57 atoms, at least 12 paths, minima and saddles relaxed again with 225 atoms): 2.0 h on 16 vCPUs (AMD EPYC).", "The learned potential PET-OMat, relaxations and nudged elastic bands for an interstitial's hops (57 atoms, at least 23 paths, minima and saddles relaxed again with 225 atoms): 2.1 h on 16 vCPUs (AMD EPYC).", "Together these used 66 vCPU-hours."]}}